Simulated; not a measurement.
{"formula": "KClO3", "space_group": "P2_1/m", "property": "spin–orbit splittings at the band edges", "method": {"name": "r²SCAN with spin–orbit coupling", "program": "dft", "known_error": "In our tests on 11 semiconductors with no atom heavier than tellurium, r²SCAN's split-off energies were typically 5% under the measured ones (in Carrier and Wei, arXiv:cond-mat/0403409), while its gaps are usually too narrow, and its spin splittings have had only one test against measurement (Sakano et al., arXiv:1205.3005)."}, "notes": ["The bands, and so the gap, were made self-consistent with spin–orbit coupling, with no atom moved.", "The crystal has an inversion, which with time reversal keeps every level twofold, so no band's spins are split.", "Coordinates of k are in the reciprocal axes of the conventional cell.", "The remaining notes are on the crystal's structure and ground state.", "The gap in r²SCAN is typically 20 to 30% too narrow, by our tests."], "structure": {"cell": {"a": 4.657, "b": 5.57, "c": 6.904, "beta": 107.95}, "sites": [["K", "2e", 0.1481, 0.25, 0.2896], ["Cl", "2e", 0.4469, 0.25, 0.8259], ["O", "2e", 0.7829, 0.25, 0.8808], ["O", "4f", 0.3385, 0.0351, 0.6949]], "relaxed_in": "r²SCAN", "starting_structure": "a measured one from the Crystallography Open Database"}, "values": {"r²SCAN_gap_without_the_coupling_eV": 5.95, "r²SCAN_gap_with_the_coupling_eV": 5.95, "valence_top_at": "near k = (0.5, 0.17, −0.5)", "conduction_bottom_at": "near k = (0.5, 0.33, −0.5)", "valence_spin_splitting_meV": 0, "valence_spin_splitting_coefficient_α_eV_Å": 0, "conduction_spin_splitting_meV": 0, "conduction_spin_splitting_coefficient_α_eV_Å": 0}, "measured": ["Measured: band gap 8.0 eV (reflection and photoemission yield spectra)."], "ground_state": {"method": "r²SCAN", "program": "dft", "energy_above_hull_meV_per_atom": 105, "magnetic_order": "none"}, "notes_on_the_results": {"notes": ["Without the coupling, neither edge is a threefold level that lies clear of the other bands, so no split-off energy is given."]}, "run_times": {"this_property": ["r²SCAN+SOC single point with band energies (10 atoms, 60 k-points, with a search for the band edges over many further k-points): 10 s on 16 vCPUs (AMD EPYC)."]}}